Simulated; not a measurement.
{"material": "amorphous Si₇₅Al₁₆B₉ oxynitride with 55% N", "family": "silicate glasses and oxynitrides", "design": {"base": "Si", "second": "B", "second_percent": 9, "third": "Al", "third_percent": 16, "fourth": null, "fourth_percent": 0, "nitrogen": 55}, "nominal_atomic_percent": {"Al": 6.48, "B": 3.64, "N": 32.74, "O": 26.79, "Si": 30.36}, "method": "One cell of this glass, which learned potentials quenched from the melt and DFT then relaxed. One cell's values scatter about the glass's. Springs kept the hot anions from pairing. So fast a quench leaves more disorder than a real glass has, and the composition may really crystallise or unmix. VASP then calculated the cells in r²SCAN+rVV10 at one k-point, without spin. A cell counts as relaxed if no force is over 0.15 eV/Å. A learned potential proposes how the ions follow a strain or a field, and directions in which it slides are pinned. That can leave one cell's modulus a fifth too high. The moduli are Voigt's averages, an upper bound. Neighbours are counted within 1.32 times the cation's usual distance to its three nearest anions, and their means are over the cations. The mean bond length averages each kind of bond's median. The formation energy is from the elements' crystals and molecules, whose runs had their own cutoff and k-meshes, with no correction. The electrons' responses are plain r²SCAN's. The spectrum is of independent electrons on a finer mesh, with the empty bands raised by HSE06's shift. Tauc's line is fitted where α is 30,000 to 200,000 per cm, and no gap is given where it ends well below the cells' lowest transitions. The index is at 633 nm, from ε∞ in a finite field, with that spectrum's dispersion.", "check_against_measurements": {"summary": "Against measurements on dense films and bulk glasses of oxides and oxynitrides, this method's mean error, and its root-mean-square error in a change, were: density 1% low and 5% (45 cases); Young's modulus 18% low and 21% (29 cases); index 1% high and 3% (34 cases); dielectric constant κ 3% low and 37% (76 cases); Tauc gap 13% low and 23% (31 cases, and 1 with no value). Over amorphous materials of all sorts, they were 1% high and 2% for 50 bond lengths, and 1% high and 13% for 53 coordination numbers. No formation energy or thermal conductivity was compared.", "properties": {"density": {"bar": "met", "least_change_taken_as_resolved": "12%"}, "Young's modulus": {"bar": "missed, with an error in a change of 21% (23% among films), against a bar of 11% and 64% for predicting no change", "least_change_taken_as_resolved": "26%"}, "refractive index": {"bar": "missed, with an error in a change of 4.1% among films, against a bar of 3.5% and 19% for predicting no change", "least_change_taken_as_resolved": "7%"}, "dielectric constant κ": {"bar": "missed, with an error in a change of 37% (45% among films), against a bar of 15% and 90% for predicting no change", "least_change_taken_as_resolved": "45%"}, "Tauc gap": {"bar": "missed, with an error in a change of 23%, against a bar of 9% and 39% for predicting no change", "least_change_taken_as_resolved": "26%"}, "mean bond length": {"bar": "missed, with an error in a change of 2.7% among films, against a bar of 2% and 22% for predicting no change", "least_change_taken_as_resolved": "4%"}, "mean coordination number": {"bar": "missed, with an error in a change of 13% (15% among films), against a bar of 10% and 69% for predicting no change", "least_change_taken_as_resolved": "17%"}}}, "atoms_in_the_cell": {"Al": 7, "B": 4, "N": 33, "O": 27, "Si": 30}, "density_g_per_cm3": 2.708, "youngs_modulus_gpa": 167.421, "mean_coordination": 3.902, "mean_bond_length_angstrom": 1.702, "formation_energy_ev_per_atom": -1.825, "bulk_modulus_gpa": 111.17, "shear_modulus_gpa": 67.022, "failures": [], "structure_from_the_learned_potential": {"cubic_cell_side_angstrom": 10.671, "positions_angstrom": {"Al": [[2.184, 5.65, 7.753], [5.845, 9.574, 0.377], [1.216, 4.514, 4.987], [0.088, 3.885, 1.998], [6.558, 9.882, 4.594], [5.246, 6.222, 7.906], [6.49, 6.288, 0.352]], "B": [[1.433, 1.8, 5.518], [7.867, 3.739, 1.133], [0.522, 10.548, 9.534], [10.667, 7.758, 1.161]], "N": [[3.69, 4.264, 3.053], [4.52, 9.913, 9.775], [9.762, 8.139, 8.644], [2.168, 2.93, 5.055], [0.048, 2.013, 6.028], [4.889, 3.14, 5.117], [9.752, 6.944, 6.187], [6.317, 6.009, 2.183], [1.951, 0.432, 5.447], [10.483, 4.046, 3.857], [1.676, 7.304, 7.261], [6.958, 4.276, 0.094], [1.842, 6.197, 4.509], [5.573, 5.881, 4.506], [10.64, 6.77, 0.146], [1.046, 7.755, 2.194], [9.433, 5.247, 8.682], [6.161, 4.764, 7.061], [2.649, 8.756, 5.197], [1.572, 4.945, 9.348], [0.629, 4.737, 6.883], [3.677, 6.808, 2.445], [4.855, 0.083, 4.891], [6.662, 1.83, 6.679], [6.524, 1.085, 3.717], [3.967, 3.904, 0.425], [1.539, 2.743, 1.798], [9.862, 8.958, 1.444], [3.586, 1.513, 3.017], [3.733, 5.8, 6.607], [1.566, 5.231, 1.613], [10.512, 9.003, 4.244], [9.241, 3.875, 0.668]], "O": [[8.783, 1.982, 4.243], [5.372, 10.306, 1.894], [2.852, 6.891, 10.51], [0.761, 0.535, 8.359], [5.344, 3.014, 8.883], [5.384, 7.798, 0.5], [1.207, 0.012, 2.557], [8.868, 4.129, 6.008], [0.203, 9.411, 6.663], [7.538, 9.827, 0.144], [7.906, 3.152, 8.591], [6.517, 10.232, 8.113], [8.7, 0.684, 1.901], [7.957, 6.837, 10.305], [7.439, 3.056, 2.222], [10.059, 0.167, 10.277], [1.538, 9.702, 9.928], [3.173, 9.079, 1.155], [8.908, 0.787, 7.754], [7.714, 10.106, 5.816], [5.299, 7.943, 7.881], [3.955, 10.16, 7.23], [8.48, 6.916, 3.807], [6.472, 8.39, 3.82], [10.464, 2.761, 8.692], [5.339, 5.664, 9.592], [2.816, 0.841, 0.53]], "Si": [[9.639, 5.332, 6.787], [9.399, 6.908, 9.618], [2.198, 1.222, 1.97], [10.346, 1.49, 7.632], [5.057, 9.51, 8.24], [8.438, 4.137, 9.771], [4.802, 5.59, 2.947], [2.018, 6.501, 2.822], [1.497, 5.982, 0.026], [3.016, 10.062, 10.527], [5.253, 4.044, 10.152], [5.103, 4.822, 5.745], [3.427, 10.216, 5.718], [3.53, 2.923, 4.064], [0.298, 4.254, 8.53], [7.936, 1.68, 2.916], [3.802, 7.616, 0.97], [9.714, 3.061, 4.986], [7.507, 0.352, 7.134], [9.602, 7.624, 4.688], [0.393, 9.279, 2.617], [5.793, 1.719, 5.251], [2.574, 7.122, 5.792], [6.792, 6.817, 3.61], [0.096, 7.976, 7.392], [2.81, 3.913, 1.563], [6.51, 3.218, 7.746], [1.09, 9.613, 5.354], [8.986, 10.223, 0.683], [4.949, 0.549, 3.092]]}}, "structure_relaxed_by_dft": {"cubic_cell_side_angstrom": 10.648, "positions_angstrom": {"Al": [[2.179, 5.637, 7.734], [5.835, 9.558, 0.369], [1.206, 4.509, 4.976], [0.089, 3.889, 2.003], [6.552, 9.853, 4.558], [5.223, 6.197, 7.89], [6.463, 6.275, 0.335]], "B": [[1.431, 1.803, 5.509], [7.854, 3.74, 1.137], [0.528, 10.521, 9.515], [10.635, 7.739, 1.153]], "N": [[3.686, 4.255, 3.046], [4.509, 9.904, 9.752], [9.744, 8.163, 8.649], [2.162, 2.932, 5.044], [0.05, 2.015, 6.024], [4.88, 3.122, 5.111], [9.717, 6.941, 6.198], [6.304, 5.987, 2.158], [1.951, 0.438, 5.431], [10.445, 4.047, 3.856], [1.666, 7.287, 7.246], [6.945, 4.257, 0.087], [1.829, 6.184, 4.497], [5.585, 5.846, 4.488], [10.607, 6.745, 0.145], [1.034, 7.744, 2.194], [9.411, 5.241, 8.664], [6.145, 4.743, 7.055], [2.646, 8.736, 5.18], [1.575, 4.929, 9.333], [0.631, 4.731, 6.868], [3.671, 6.797, 2.442], [4.846, 0.069, 4.865], [6.659, 1.808, 6.664], [6.514, 1.082, 3.698], [3.963, 3.879, 0.433], [1.53, 2.745, 1.8], [9.826, 8.942, 1.431], [3.574, 1.506, 3.003], [3.726, 5.79, 6.581], [1.562, 5.227, 1.613], [10.481, 8.995, 4.234], [9.232, 3.877, 0.675]], "O": [[8.76, 1.965, 4.252], [5.368, 10.269, 1.894], [2.84, 6.897, 10.494], [0.784, 0.537, 8.343], [5.341, 2.98, 8.871], [5.373, 7.787, 0.491], [1.188, 0.023, 2.542], [8.838, 4.122, 6.005], [0.201, 9.402, 6.649], [7.519, 9.834, 0.124], [7.898, 3.137, 8.576], [6.515, 10.185, 8.096], [8.692, 0.693, 1.897], [7.929, 6.827, 10.272], [7.428, 3.064, 2.235], [10.05, 0.195, 10.263], [1.534, 9.661, 9.912], [3.168, 9.082, 1.17], [8.896, 0.766, 7.75], [7.702, 10.068, 5.788], [5.273, 7.915, 7.868], [3.95, 10.142, 7.208], [8.47, 6.866, 3.809], [6.47, 8.355, 3.797], [10.434, 2.756, 8.681], [5.313, 5.638, 9.57], [2.792, 0.854, 0.513]], "Si": [[9.617, 5.326, 6.777], [9.376, 6.906, 9.595], [2.185, 1.227, 1.959], [10.329, 1.478, 7.623], [5.044, 9.485, 8.222], [8.436, 4.118, 9.755], [4.794, 5.577, 2.934], [2.01, 6.498, 2.818], [1.492, 5.975, 0.024], [3.008, 10.048, 10.504], [5.247, 4.015, 10.134], [5.099, 4.801, 5.732], [3.418, 10.192, 5.7], [3.522, 2.915, 4.056], [0.301, 4.245, 8.51], [7.924, 1.684, 2.913], [3.795, 7.617, 0.976], [9.684, 3.057, 4.986], [7.502, 0.33, 7.116], [9.576, 7.612, 4.69], [0.376, 9.264, 2.608], [5.786, 1.705, 5.24], [2.562, 7.105, 5.777], [6.792, 6.779, 3.587], [0.092, 7.972, 7.391], [2.8, 3.91, 1.562], [6.503, 3.195, 7.728], [1.085, 9.603, 5.338], [8.967, 10.215, 0.672], [4.936, 0.546, 3.078]]}}, "run_times": ["melt and quench on the learned potential PET-MAD-S 1.6 (with VASP's single points, to correct its pressure), 6 runs (96 to 104 atoms): 4,432 to 6,061 s each on 4 vCPUs (AMD EPYC).", "r²SCAN+rVV10 relaxation in VASP, 6 runs (96 to 104 atoms): 182 to 518 s each on 16 vCPUs (AMD EPYC, Intel Xeon).", "r²SCAN response to a field in VASP, 4 runs (96 to 104 atoms): 599 to 796 s each on 16 vCPUs (AMD EPYC).", "r²SCAN+rVV10 force constants in VASP, 4 runs (96 to 104 atoms): 474 to 651 s each on 16 vCPUs (AMD EPYC).", "r²SCAN+rVV10 elastic constants in VASP, 6 runs (96 to 104 atoms): 591 to 1,126 s each on 16 vCPUs (AMD EPYC).", "HSE06 levels in VASP, 4 runs (96 to 104 atoms): 69 to 133 s each on 16 vCPUs (AMD EPYC, Intel Xeon).", "r²SCAN optical spectrum in VASP, 4 runs (96 to 104 atoms): 343 to 677 s each on 16 vCPUs (AMD EPYC)."]}